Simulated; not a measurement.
{"formula": "Zn4MnO5", "space_group": "P3m1", "property": "lattice thermal conductivity", "of": {"temperature_K": 300}, "method": {"name": "the phonons' Boltzmann equation with three-phonon, four-phonon and isotope scattering but none by spins, and wave-like tunnelling between branches, on forces from r²SCAN+U", "program": "The DFT code, phono3py 4.13 and FourPhonon 1.3, with our own scripts for the force constants", "known_error": "In our test of r²SCAN near 300 K on 44 crystals that are bonded in three dimensions, it lay typically 13% above single crystals' measured values and 50% above polycrystals', and one in ten was off by a factor of 2. None of those was a metal or a magnet, or held hydrogen."}, "notes": ["The conductivity is a mean over directions, for the perfect lattice as it is at 0 K, whether or not that survives to this temperature.", "The force constants were fitted to the forces in 18 randomly displaced supercells, with Born charges found by perturbation theory with PBEsol+U, on the crystal as relaxed in that, with a U of 3.9 eV on Mn.", "The strongest bonds set the cubic forces' share, which says little of a loosely held atom.", "The carriers' medians are weighted by the heat that each mode carries, and that of the free path needn't be the product of the other two. These medians follow whichever modes still carry the heat, so more scattering can raise them.", "Branches are counted from the lowest at each wavevector.", "The phonons' mesh has 363 wavevectors, and a listed mode's share of the heat is that of all its equivalent wavevectors together. The modes nearest Γ also stand for the longer waves that the mesh misses, so their shares, and those of the lowest frequencies, depend on the mesh. The four-phonon rates are sampled at random, so the lifetime and share of a mode that is scattered mostly that way can be far off.", "Tunnelling between branches is in the conductivity, and is left out of the shares of the heat and of the medians.", "This cell is nearly made up of copies of a smaller one, whose branches it folds together, so tunnelling's share isn't settled. In our test, on structures that a learned potential relaxed and with its forces, practically pure MgO, Si and AlN in cells of 16 to 64 atoms got 11 to 25% less conductivity than in their own cells, and up to 22% of it counted as tunnelling, against under 1%.", "The crystal is taken as perfectly ordered, and any mixing of its elements on one kind of site, as in a solid solution, would usually lower the conductivity, and greatly if their masses differ widely.", "An element's sites are numbered in the order in which the structure lists them.", "The heat capacity and the diffusivity too are the vibrations' alone.", "Wavevectors q are in the reciprocal axes of the conventional cell.", "The remaining notes are on the crystal's structure and ground state.", "A non-collinear magnetic order, of which none was calculated, may be lower.", "In our tests on oxides of divalent Mn or Ni, the gap in r²SCAN with a U was mostly too narrow, by up to 1.8 eV.", "r²SCAN+U can choose the wrong magnetic order, or give one to a crystal that really has none."], "caution": "Some of these results are doubtful; see the notes after them.", "structure": {"cell": {"a": 3.252, "c": 26.411}, "sites": [["Zn", "1a", 0, 0, 0], ["Zn", "1a", 0, 0, 0.1965], ["Zn", "1a", 0, 0, 0.3929], ["Zn", "1a", 0, 0, 0.5893], ["Zn", "1a", 0, 0, 0.7946], ["Zn", "1b", "1/3", "2/3", 0.0982], ["Zn", "1b", "1/3", "2/3", 0.2947], ["Zn", "1b", "1/3", "2/3", 0.4912], ["Mn", "1b", "1/3", "2/3", 0.6917], ["Mn", "1b", "1/3", "2/3", 0.897], ["O", "1a", 0, 0, 0.1216], ["O", "1a", 0, 0, 0.3181], ["O", "1a", 0, 0, 0.5145], ["O", "1a", 0, 0, 0.7201], ["O", "1a", 0, 0, 0.9254], ["O", "1b", "1/3", "2/3", 0.0234], ["O", "1b", "1/3", "2/3", 0.2199], ["O", "1b", "1/3", "2/3", 0.4163], ["O", "1b", "1/3", "2/3", 0.6131], ["O", "1b", "1/3", "2/3", 0.8184]], "relaxed_in": "r²SCAN+U (U = 1.7 eV on Mn)", "starting_structure": "a calculated one from the Materials Project"}, "values": {"conductivity_W_per_m_K": 25, "conductivity_by_axis_W_per_m_K": {"a": 28, "b": 28, "c": 19}, "isotopically_pure_conductivity_W_per_m_K": 27, "conductivity_in_100_nm_grains_W_per_m_K": 14, "conductivity_by_axis_within_one_100_nm_grain_W_per_m_K": {"a": 16, "b": 16, "c": 9.9}, "frequency_below_which_heat_is_carried_in_100_nm_grains_cm-1": {"50%": 106, "90%": 195}, "percent_of_heat_by_the_lowest_three_branches_in_100_nm_grains": 15, "lattice_thermal_diffusivity_mm2_per_s": 9.1, "isochoric_heat_capacity_MJ_per_m3_K": 2.76, "heat_carriers": {"median_free_path_nm": 60, "median_speed_km_per_s": 2.5, "median_lifetime_ps": 25, "percent_of_heat_capacity_that_carries_half_the_heat": 2.6}, "frequency_below_which_heat_is_carried_cm-1": {"50%": 78, "90%": 159}, "percent_of_heat_by_frequency_cm-1": {"0 to 50": 19, "50 to 75": 29, "75 to 100": 16, "100 to 125": 15, "125 to 150": 9, "150 to 175": 4, "175 to 200": 3, "200 to 225": 2, "over 225": 3}, "percent_of_heat_by_branch": {"1": 7, "2": 8, "3": 6, "4": 6, "5": 7, "6": 4, "7 to 60": 63}, "modes_that_carry_the_most_heat": [{"branch": 8, "at": "q = (1/11, 0, 0)", "equivalent_wavevectors": 6, "frequency_cm-1": 63, "speed_km_per_s": 5.7, "lifetime_ps": 64, "percent_of_heat": 5.6}, {"branch": 9, "at": "q = (1/11, 0, 1/3)", "equivalent_wavevectors": 6, "frequency_cm-1": 68, "speed_km_per_s": 5.5, "lifetime_ps": 62, "percent_of_heat": 4.3}, {"branch": 10, "at": "q = (0, 1/11, 1/3)", "equivalent_wavevectors": 6, "frequency_cm-1": 69, "speed_km_per_s": 5.5, "lifetime_ps": 55, "percent_of_heat": 4.0}, {"branch": 5, "at": "q = (0, 0, 1/3)", "equivalent_wavevectors": 2, "frequency_cm-1": 28, "speed_km_per_s": 6.5, "lifetime_ps": 290, "percent_of_heat": 3.2}, {"branch": 10, "at": "q = (0, 0, 1/3)", "equivalent_wavevectors": 2, "frequency_cm-1": 55, "speed_km_per_s": 6.4, "lifetime_ps": 130, "percent_of_heat": 2.2}, {"branch": 2, "at": "q = (1/11, 0, 0)", "equivalent_wavevectors": 6, "frequency_cm-1": 29, "speed_km_per_s": 2.6, "lifetime_ps": 98, "percent_of_heat": 1.8}, {"branch": 1, "at": "q = (1/11, 0, 0)", "equivalent_wavevectors": 6, "frequency_cm-1": 27, "speed_km_per_s": 2.4, "lifetime_ps": 110, "percent_of_heat": 1.7}, {"branch": 2, "at": "q = (1/11, 0, 1/3)", "equivalent_wavevectors": 6, "frequency_cm-1": 29, "speed_km_per_s": 2.4, "lifetime_ps": 98, "percent_of_heat": 1.4}], "heat_capacity_weighted_anharmonic_linewidth_percent_of_frequency": 0.85, "cubic_forces_at_classical_thermal_displacements_percent_of_harmonic": 22, "four_phonon_percent_of_heat_carrying_phonons_scattering": 17, "tunnelling_percent_of_conductivity": null}, "ground_state": {"method": "r²SCAN+U", "program": "dft", "energy_above_hull_meV_per_atom": 8, "magnetic_order": "antiferromagnetic"}, "notes_on_the_results": {"notes": ["The forces are those of the antiferromagnetic state that was calculated, at 0 K. Its spins then have less symmetry than the crystal, so the fit averages the force constants over their domains, and misses the harmonic forces by 2.0%. Heat that the spins carry is left out, and so is their scattering of phonons. That scattering would lower the lattice's part, above all where the spins are disordered. In our test at 300 K, MnF₂, MnO and MnTe, and NiO and Fe₂O₃ with a U, came out at 0.7 to 1.4 times their measured conductivities, but Cr₂O₃ at 3.4 times.", "The conductivity would be 23% higher without four-phonon scattering, and 2% lower in the relaxation-time approximation.", "Our own correction for the longest sound waves, which phono3py's mesh samples poorly, gives 9% of the conductivity.", "The grains' walls are taken to scatter every phonon. The conductivity in grains includes 0.49 W/(m K) of tunnelling, which was calculated again with the walls' scattering added to the modes' widths. The values by axis within one grain include tunnelling.", "By the fitted force constants, the lowest optical mode at Γ is 29 cm⁻¹, moving the atoms mostly perpendicular to c, with 69% of its kinetic energy on Zn (17% on Zn1 and 16% on Zn4), 20% on O and 12% on Mn; and the lowest mode of the waves that double the cell, at A, is 14 cm⁻¹, moving the atoms mostly perpendicular to c, with 76% of its kinetic energy on Zn (14% on Zn7 and 14% on Zn2) and 20% on O. Under 40 cm⁻¹ the fit can be off by tens of cm⁻¹, and can hide a weak instability. A mode can be low because its atoms are heavy, so these shares needn't show which atom is held most loosely.", "In its harmonic spectrum, by frozen waves, a mode at Γ or on the zone's boundary is too soft, beside the calculation's noise, to be sure of its frequency or that it's real.", "The remaining notes are on the crystal's structure and ground state.", "In its magnetic order, a distortion shifts atoms by up to 0.05 Å, which is averaged out in the structure that is given."]}, "run_times": {"this_property": ["Drawing of randomly displaced supercells: 9 s on 4 vCPUs (AMD EPYC).", "r²SCAN+U single point, 22 runs (spin-polarised): from 81 s (240 atoms, 3 k-points) to 20 min (400 atoms, 3 k-points) on 16 vCPUs, summing to 2.5 h.", "PBEsol+U single point, 4 runs (80 atoms, spin-polarised): from 29 s (12 k-points) to 2.5 min (40 k-points) on 16 vCPUs, summing to 5.5 min.", "PBEsol+U search for the lowest filling of the orbitals (80 atoms, 9 k-points, spin-polarised, light settings): 53 s on 16 vCPUs (AMD EPYC).", "PBEsol+U relaxation (80 atoms, 24 k-points, spin-polarised, 4 steps): 1.7 min on 16 vCPUs (Intel Xeon).", "PBEsol+U single point with band energies, 2 runs (80 atoms, 40 k-points, spin-polarised): 5.1 min (bands at 33 k-points) and 9.6 min (bands at 66 k-points) on 16 vCPUs (Intel Xeon).", "PBEsol+U DFPT permittivity and Born charges with their ground state (80 atoms, 40 k-points, further k-points of its own for the field's response, spin-polarised): 18 min on 16 vCPUs (AMD EPYC).", "phono3py and FourPhonon, phonon Boltzmann transport with three-phonon scattering and randomly sampled four-phonon processes, after a fit of force constants to given forces (20 atoms, 363 three-phonon q-points): 6.9 min on 16 vCPUs (Intel Xeon).", "Together these used 53 vCPU-hours."]}}